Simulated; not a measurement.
{"formula": "Ba4Nb2O9", "space_group": "P-3m1", "property": "spin–orbit splittings at the band edges", "method": {"name": "r²SCAN with spin–orbit coupling", "program": "dft", "known_error": "In our tests on 11 semiconductors with no atom heavier than tellurium, r²SCAN's split-off energies were typically 5% under the measured ones (in Carrier and Wei, arXiv:cond-mat/0403409), while its gaps are usually too narrow, and its spin splittings have had only one test against measurement (Sakano et al., arXiv:1205.3005)."}, "notes": ["The bands, and so the gap, were made self-consistent with spin–orbit coupling, with no atom moved.", "The crystal has an inversion, which with time reversal keeps every level twofold, so no band's spins are split.", "The remaining notes are on the crystal's structure and ground state.", "In a wide-gap oxide of Ti, V, Nb, Ta, Mo or W, the gap in r²SCAN is typically 0 to 15% below the measured edge of absorption, by our tests."], "caution": "The crystal's structure or ground state is in some doubt; see the notes after the results.", "values": {"r²SCAN_gap_without_the_coupling_eV": 3.49, "r²SCAN_gap_with_the_coupling_eV": 3.49, "valence_top_at": "A", "conduction_bottom_at": "L", "valence_spin_splitting_meV": 0, "valence_spin_splitting_coefficient_α_eV_Å": 0, "conduction_spin_splitting_meV": 0, "conduction_spin_splitting_coefficient_α_eV_Å": 0}, "structure": {"cell": {"a": 5.941, "c": 8.32}, "sites": [["Ba", "1a", 0, 0, 0], ["Ba", "1b", 0, 0, 0.5], ["Ba", "2d", "1/3", "2/3", 0.2539], ["Nb", "2d", "1/3", "2/3", 0.8375], ["O", "3e", 0.5, 0, 0], ["O", "6i", 0.1747, 0.8253, 0.7251]], "relaxed_in": "r²SCAN", "starting_structure": "a calculated one from the Materials Project"}, "ground_state": {"method": "r²SCAN", "program": "dft", "energy_above_hull_meV_per_atom": 26, "magnetic_order": "none"}, "notes_on_the_results": {"notes": ["Without the coupling, neither edge is a threefold level that lies clear of the other bands, so no split-off energy is given.", "The remaining notes are on the crystal's structure and ground state.", "The crystal lies 26 meV per atom above another structure of this formula, one from the Materials Project in space group P6_3/m."]}, "run_times": {"this_property": ["r²SCAN+SOC single point with band energies (15 atoms, 36 k-points, with a search for the band edges over many further k-points): 13 s on 16 vCPUs (AMD EPYC)."]}}